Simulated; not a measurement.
{"formula": "V3Fe4Zn", "space_group": "R-3m", "property": "optical response and colour of a metal", "method": {"name": "r²SCAN", "program": "dft", "known_error": "In our tests on 21 metals, its reflectance near 633 nm missed the measured one by 4 percentage points in the median, but by 19 to 28 in copper, TiN and AuAl₂, and in an earlier test by 38 in VN."}, "notes": ["The spectrum is that of independent particles, without local fields or spin–orbit coupling. The free electrons' damping isn't calculated, but taken as 0.1 eV. The transitions between bands are smeared by 0.1 eV, and their lifetimes, which would smooth peaks and dips, are left out.", "A reflectance is a flat surface's at normal incidence, and the colour is that of its mirror reflection in daylight. They and ε are means over polarisations. The film is free-standing and has that mean ε, and the sunlight is AM1.5G. The sphere is far smaller than the wavelength, and a value for a range is a mean over photon energy. The dip is the lowest clear local minimum from 390 to 750 nm, and its place is only rough.", "These are the figures of the magnetic order that is given, and can change much with that order. The plasma energy and colour can be far off if the moments are false.", "The lowest plasmon is taken as the first energy at which ε₁ rises through zero with an ε₂ under 2, or under 5 if that zero is sharp. The strongest peak of energy loss can lie far higher. Over 8 eV ε₁ often grazes zero, so the plasmon can be many eV wide, and another zero could have counted. Its energy hasn't been tested against measurement.", "The remaining notes are on the crystal's structure and ground state.", "r²SCAN puts the magnetic metals Cr, Fe and Co too low in energy beside many of their compounds, so one that has been made can seem unstable, most of all where that element is among its competing phases.", "r²SCAN can give a metal moments that are too large, or that the real one lacks, and can choose the wrong order."], "structure": {"cell": {"a": 4.138, "c": 20.405}, "sites": [["V", "3a", 0, 0, 0], ["V", "6c", 0, 0, 0.2459], ["Fe", "6c", 0, 0, 0.1208], ["Fe", "6c", 0, 0, 0.3728], ["Zn", "3b", 0, 0, 0.5]], "relaxed_in": "r²SCAN", "starting_structure": "a calculated one from the Alexandria database"}, "values": {"unscreened_plasma_energy_of_free_electrons_eV": 3.2, "polarisation_of_plasmon_and_onset": "none, as they are those of the mean ε", "lowest_plasmon_eV": 15.77, "interband_onset_eV": null, "reflectance_percent": {"450 nm": 55, "550 nm": 49, "633 nm": 50, "650 nm": 51}, "permittivity_at_633_nm": {"ε1": 3.6, "ε2": 19}, "dip_in_reflectance": {"wavelength_nm": 570, "reflectance_percent": 49}, "interband_ε2": {"0.5 eV": 80, "0.75 eV": 56, "1 eV": 41, "1.25 eV": 35, "1.5 eV": 26, "2 eV": 18, "3 eV": 20, "5 eV": 8.4}, "colour_CIELAB": {"L*": 76, "a*": 1, "b*": -5, "C*": 5}, "sunlight_absorbed_by_an_opaque_piece_percent": 42, "daylight_through_a_10_nm_film_percent": 22, "width_of_hyperbolic_range_eV": 0.0, "absorption_of_a_small_sphere_in_water_um2_per_um3": {"400 to 700 nm": 11, "700 to 1350 nm": 4.9}, "mean_interband_ε2_from_800_to_2500_nm": 44}, "ground_state": {"method": "r²SCAN", "program": "dft", "energy_above_hull_meV_per_atom": 85, "magnetic_order": "ferrimagnetic"}, "notes_on_the_results": {"notes": ["The mean ε₁ first rises through zero at 1.77 eV, but with an ε₂ of 21 that is too damped to count as a plasmon. The lowest zero that is sharp, or has little loss, is the plasmon at 15.77 eV.", "Up to 8 eV, the mean ε₂ of the transitions between bands has local peaks of 24 at 2.6 eV and 5.6 at 7.0 eV. It is already over 1 at 0.3 eV, the lowest energy that is looked at, so no onset is given. A clear window, in which it stays under 1 just above the plasmon, is looked for only where the plasmon lies under 5 eV.", "The absorption of a small sphere of it in water has no strong, clear peak between 0.5 and 5 eV, but rises to 55 μm² per μm³ by 5 eV. The sphere's plasmon needs ε₁ near −3.5 and a small ε₂.", "From 3.14 eV to 3.25 eV, ε₁ is negative for one polarisation and positive for another. But to count as hyperbolic it has to be larger in size than ε₂ in both, and no such range is 0.05 eV wide. Within that stretch it comes nearest at 3.21 eV, where ε is −0.41 + 20i across c and 0.36 + 20i along c."]}, "run_times": {"this_property": ["r²SCAN single point with independent-particle optics (8 atoms, 864 k-points, 129 bands, k·p interpolation between the k-points, spin-polarised): 4.0 min on 4 vCPUs (Intel Xeon)."]}}